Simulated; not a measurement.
{"formula": "Mn6VO12", "space_group": "R-3", "property": "magnetic ground state among collinear orders", "method": {"name": "r²SCAN+U (U = 1.7 eV on Mn and 1 eV on V)", "program": "dft", "known_error": "On oxides and halides with a U in our tests, it told rightly whether a magnet has a net moment or is an antiferromagnet in 158 of 184, missed measured ordered moments by 0.3 μB on average, and gave an order to 10 of 11 that really have none. Its competing phases and elements may have used any of our builds. Put on one zero, their energies agreed within 0.13 meV per atom in nine of ten, but about one magnetic run in fifty ended in another state."}, "notes": ["The moments are spins alone, and a site's is that within a sphere whose radius is about 0.4 of its atom's shortest bond.", "A label such as O1 counts that element's sites, in the structure's order.", "The polarisation is averaged over about 0.1 eV."], "caution": "Some of these results are doubtful; see the notes after them.", "structure": {"cell": {"a": 8.865, "c": 8.287}, "sites": [["Mn", "18f", 0.0358, 0.2554, 0.6503], ["V", "3a", 0, 0, 0], ["O", "18f", 0.0094, 0.1806, 0.8762], ["O", "18f", 0.0118, 0.2139, 0.3897]], "relaxed_in": "r²SCAN+U (U = 1.7 eV on Mn and 1 eV on V)", "starting_structure": "a calculated one from the Alexandria database"}, "values": {"magnetic_order": "ferromagnetic", "kind_of_order_is_decided_in_this_method": false, "net_moment_μB_per_formula_unit": 23.0, "magnetisation_T": 1.43, "site_moments_μB": {"Mn": 3.32, "V": 0.36, "O1": -0.06, "O2": -0.09}, "spin_polarisation_at_fermi_level_percent": 100, "whole_band_gap_of_the_insulating_spin_eV": 2.92, "list_of_orders": [{"order": "parallel spins", "energy_meV_per_magnetic_atom": 0}, {"order": "spins opposed in all of the Mn–Mn pairs at 3.13 Å, 2/3 at 3.17 Å and 2/3 at 3.68 Å (no moment on V)", "energy_meV_per_magnetic_atom": 70}, {"order": "spins opposed in none of the Mn–Mn pairs at 3.13 Å, 2/3 at 3.17 Å and 2/3 at 3.68 Å (0.1 μB on V)", "energy_meV_per_magnetic_atom": 73}, {"order": "spins opposed in none of the Mn–Mn pairs at 3.13 Å, all at 3.17 Å and none at 3.68 Å (no moment on V)", "energy_meV_per_magnetic_atom": 74}]}, "ground_state": {"method": "r²SCAN+U", "program": "dft", "energy_above_hull_meV_per_atom": 92}, "notes_on_the_results": {"notes": ["By their coarse meshes of k-points, the list's energies can be several meV off.", "The search of magnetic orders also led to another form, with space group P-1 and 9.98 Å³ per atom, which is 7 meV per atom lower, and which the energy above the hull doesn't count. That form is ferromagnetic, with moments of up to 3.37 μB within atomic spheres.", "This is the lowest state, but for one that is told of below, found from nine collinear starts. The list's distances and energies, per Mn or V atom, are from rougher runs with fewer k-points, on the structure relaxed from parallel spins. With the two compared states relaxed and with the full k-points, the best other state (spins opposed in none of the pairs at 3.13 Å, 2/3 at 3.17 Å and 2/3 at 3.68 Å) lies 9.3 meV per Mn or V atom higher. The list leaves out further states, from +79 up.", "The best other state, which lay at +73 meV per Mn or V atom in the rougher runs, has relaxed into a structure that differs from the ground state's by a strain of up to 4.3% and shifts of up to 0.34 Å. A start with parallel spins that is relaxed from there ends in another form, 7 meV per atom below the one whose results are given here. So the difference between the orders holds a change of structure, and isn't only a coupling of the spins.", "The V ions lie on a symmetry axis and, by a rough count from the net moment, may have their d level partly filled, and no run started from a Jahn–Teller distortion that alternates from ion to ion. So r²SCAN+U could have missed a gap that needs such a distortion, or an order of the orbitals or charges.", "The electrons with a U may settle in several states, and this is the lowest that a search found in this cell.", "It is a half-metal, with its gap in the minority spin.", "The crystal comes out as a metal with its U, which suits insulators: a U favours moments, and an order of charges or orbitals that would open a gap can be missed."]}}